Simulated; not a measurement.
{"formula": "Rb2BeBr4", "space_group": "P2_1/m", "property": "refractive index and optical absorption", "method": {"name": "r²SCAN+rVV10 by independent particles, moved to HSE06's gap, without excitons, local fields, phonons or spin–orbit coupling", "program": "dft", "known_error": "In our tests on 54 crystals with direct gaps over 1.2 eV, it missed the refractive index measured below the gap by 3% on average, while Abbe numbers were about a quarter too high, and absorption near the edge was often only half the measured."}, "notes": ["The onsets rest on HSE06's gap, which is too narrow in such halides, and leave out excitons, which lower a real edge and so take back part of that error. In our tests on five, that gap lay from 1.5 eV under the measured edge of absorption to 0.3 above it.", "The remaining notes are on the crystal's structure and ground state.", "The gap of a halide in r²SCAN+rVV10 is typically 25 to 35% too narrow, by our tests."], "caution": "Some of these results are doubtful; see the notes after them.", "values": {"refractive_index_at_long_wavelengths": 1.71, "electronic_permittivity": 2.92, "refractive_index_at_589_nm": 1.73, "birefringence_at_long_wavelengths": 0.005, "birefringence_at_589_nm": 0.006, "abbe_number": 41, "onset_of_direct_absorption_at_1_per_μm_eV": 5.95, "onset_above_band_gap_eV": 0.23, "onset_of_direct_absorption_at_10_per_μm_eV": 6.8, "direct_absorption_at_589_nm_per_μm": 0, "efficiency_of_an_ideal_solar_cell_0.5_μm_thick_by_direct_absorption_percent": 0.0}, "structure": {"cell": {"a": 6.85, "b": 7.206, "c": 9.589, "beta": 109.88}, "sites": [["Rb", "2e", 0.1634, 0.25, 0.4001], ["Rb", "2e", 0.3027, 0.25, 0.9692], ["Be", "2e", 0.6743, 0.25, 0.7731], ["Br", "2e", 0.834, 0.25, 0.0195], ["Br", "2e", 0.8981, 0.25, 0.6553], ["Br", "4f", 0.4769, 0.0049, 0.7137]], "relaxed_in": "r²SCAN+rVV10", "starting_structure": "a calculated one from the Alexandria database"}, "ground_state": {"method": "r²SCAN+rVV10", "program": "dft", "energy_above_hull_meV_per_atom": 0, "magnetic_order": "none"}, "notes_on_the_results": {"notes": ["Every transition is moved up by 0.58 eV, which makes the least direct gap 5.72 eV, as in HSE06. That is also its band gap.", "The transition across r²SCAN+rVV10's least direct gap, at Γ, is allowed: its Kane energy 2|p|²/m is 1.30 eV, as a mean over polarisations. That is summed over the 2 transitions within about 0.03 eV of the lowest.", "Some polarisation reaches 1 per μm at 5.78 eV, and at 6.07 eV all of them do, a spread of 0.29 eV. The first polarisation lies along b and the last at 32° from a, 90° apart.", "Up to 13 eV, the mean ε₂, smoothed by 0.1 eV, has peaks of 4.6 at 8.5 eV and 5.0 at 9.4 eV.", "Spin–orbit coupling, which is left out, narrows the band gap by 0.07 eV, and may move the onsets by as much."]}, "run_times": {"this_property": ["HSE06 single point with band energies (14 atoms, 12 k-points, bands at 7 k-points): 17 s on 16 vCPUs (Intel Xeon).", "r²SCAN+rVV10 single point with independent-particle optics (14 atoms, 36 k-points, 126 bands, k·p interpolation between the k-points): 45 s on 4 vCPUs (AMD EPYC).", "r²SCAN+rVV10 single point with independent-particle optics (14 atoms, 36 k-points, 1 k-point for the optics, 42 empty bands): 26 s on 4 vCPUs (AMD EPYC).", "Together these used 9.3 vCPU-minutes."]}}